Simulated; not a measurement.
{"formula": "CuAlBr4", "space_group": "P-42c", "property": "relaxed structure and formation energy", "method": {"name": "r²SCAN+rVV10", "program": "dft", "known_error": "On compounds with a large volume per atom in our tests, it missed measured formation enthalpies by 0.06 eV per atom and volumes by 1.7% on average. Its competing phases and elements may have used one too. Put on one zero, their energies agreed within 0.13 meV per atom in nine of ten, but about one magnetic run in fifty ended in another state."}, "notes": ["A learned potential took the relaxation's first steps, and DFT finished it. No distortion of lower symmetry was looked for, except any that an order of spins or orbitals brings, so the crystal may be unstable against one.", "The hull is built from a list of measured and predicted phases of these elements, in the same method. Most of those were relaxed by a learned potential and then loosely by DFT, which in a few left the potential's cell as it was.", "In our tests the cohesive energies of 22 transition metals missed by 0.4 eV per atom on average, and a compound carries its elements' errors in proportion.", "The formation energy is relative to fcc Cu, fcc Al and solid Br₂.", "r²SCAN binds monovalent Cu in halides too weakly against divalent Cu and the metal, by 0.3 to 0.5 eV for each Cu atom in our tests against measurement. So it makes the real CuCl, CuBr and CuI unstable, and halides with less Cu too stable.", "r²SCAN+rVV10 puts Cu's and Ag's filled d levels too high, so such a compound's gap is typically 1 to 2 eV too narrow, and can close."], "values": {"formation_energy_eV_per_atom": -0.961, "energy_above_hull_meV_per_atom": 0, "cohesive_energy_eV_per_atom": 3.26, "band_gap_eV": 2.71, "gap_is_direct": false, "least_direct_gap_eV": 2.84, "density_g_per_cm3": 4.08, "volume_Å3_per_atom": 27.8, "magnetic_order": "none", "dimensions_of_bonding": 3, "is_polar": false, "nearest_neighbours_Å": {"Al–Br": 2.32, "Cu–Br": 2.44}, "neighbours": {"Cu": "4 Br at 2.44 Å [CuBr₄ tetrahedron]", "Al": "4 Br at 2.32 Å [AlBr₄ tetrahedron]", "Br": "1 Al at 2.32 Å and 1 Cu at 2.44 Å (Al–Br–Cu 108°)"}, "shortest_distances_of_other_pairs_Å": {"Cu–Al": 3.86}, "lowest_mixture_of_other_formulas": [{"formula": "AlBr3", "space_group": "C2/m", "share_of_atoms": 0.667, "formation_energy_eV_per_atom": -1.246, "structure_is_by_analogy": true}, {"formula": "Cu3Br4", "space_group": "P-43m", "share_of_atoms": 0.292, "formation_energy_eV_per_atom": -0.405, "structure_is_from": "OQMD"}, {"formula": "Cu", "share_of_atoms": 0.042}], "energy_above_that_mixture_meV_per_atom": -13}, "measured": ["Measured at 293 K: a = 5.732 Å and c = 10.605 Å (Martin et al., Inorganic Chemistry, 1998; COD 4322712). The relaxed volume is 4.3% smaller. In the measured cell, the relaxed fractional coordinates put every atom within 0.06 Å of its measured place.", "Measured: optical gap 4.39 eV (powder, diffuse reflectance onset).", "Measured: volume 29.04 Å³/atom (293 K, diffraction)."], "structure": {"cell": {"a": 5.617, "c": 10.573}, "sites": [["Cu", "2e", 0, 0, 0], ["Al", "2b", 0.5, 0, 0.25], ["Br", "8n", 0.2479, 0.265, 0.6267]], "relaxed_in": "r²SCAN+rVV10", "before_relaxation": {"source": "a measured one from the Crystallography Open Database", "space_group": "P-42c", "cell": {"a": 5.732, "c": 10.605}, "sites": [["Cu", "2e", 0, 0, 0], ["Al", "2b", 0.5, 0, 0.25], ["Br", "8n", 0.2409, 0.2712, 0.6274]]}}, "notes_on_the_results": {"notes": ["Through its 4 Br, Cu shares corners with 4 Al. Through its 4 Br, Al shares corners with 4 Cu.", "The AlBr₃ in the mixture lies 26 meV per atom below a measured form, which is in space group P2_1/c (COD 1557154).", "Another structure of this formula, one built by analogy with a form of CuAlCl₄, in space group Pna2_1, lies 3 meV per atom above the crystal, which counts as a tie, and has nearly the same volume.", "The relaxed crystal is itself among the listed phases, one from the Materials Project, and the Materials Project or the COD lists a sample in its space group.", "No moments survive from a start with parallel spins.", "The band gap is indirect, from M to Γ. The least direct gap lies at Γ."]}, "run_times": {"relaxation_and_ground_state": ["r²SCAN+rVV10 single point, 2 runs (12 atoms): 16 s (36 k-points, spin-polarised) and 22 s (128 k-points) on 4 vCPUs (AMD EPYC).", "r²SCAN+rVV10 relaxation (12 atoms, 36 k-points, 6 steps): 20 s on 4 vCPUs (AMD EPYC).", "r²SCAN+rVV10 single point with band energies (12 atoms, 36 k-points, bands at 43 k-points): 8 s on 16 vCPUs (AMD EPYC).", "r²SCAN+rVV10 single point with band energies (12 atoms, 36 k-points, bands at 6 k-points): 14 s on 4 vCPUs (AMD EPYC).", "Together these used 6.9 vCPU-minutes."]}}